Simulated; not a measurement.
{"formula": "Cu2O3", "space_group": "Fdd2", "property": "point defect", "of": {"defect": "Cl on O's site", "site": ["O", "8a", 0, 0, 0.0763]}, "method": {"name": "HSE06 supercell at one k-point, with the atoms held where r²SCAN left them after a search in PBEsol, and corrected for its size", "program": "VASP 6.6.1, with our DFT code for the band gap and the permittivities, and pydefect 0.10.1 for the correction"}, "notes": ["Only the nearest neighbours are listed, so longer bonds may be left out."], "caution": "Some of these results are doubtful; see the notes after them.", "structure": {"cell": {"a": 9.577, "b": 11.875, "c": 3.446}, "sites": [["Cu", "16b", 0.1165, 0.2031, 0], ["O", "8a", 0, 0, 0.0763], ["O", "16b", 0.018, 0.3318, 0.1223]], "relaxed_in": "r²SCAN", "starting_structure": "a calculated one from the Alexandria database"}, "values": {"host_band_gap_eV": 1.54, "stable_charges": [1, 0], "further_charges_may_be_stable": true, "transition_levels": [{"charges": "+1/0", "above_valence_band_eV": 0.88, "below_conduction_band_eV": 0.67}]}, "ground_state": {"method": "r²SCAN", "program": "our DFT code", "energy_above_hull_meV_per_atom": 73, "magnetic_order": "none"}, "notes_on_the_results": {"notes": ["Charges from +1 to −1 were calculated, in a supercell of 80 atoms whose images lie 9.6 Å apart. There, at one mean-value k-point, away from Γ, VASP relaxed ten defect structures with PBEsol, and then, with r²SCAN, the best at each charge that the defect held. A relaxation stops, often at its first step in the second functional, once it is predicted to gain under 4 meV more in the first or 8 meV in the second, and that gain is counted. One that runs out of steps may have up to 50 meV left. The size correction (after Kumagai and Oba) uses a static permittivity of 11.3 to 17.8 by axis, from our DFT code's perturbation theory with r²SCAN. That functional gives this crystal a direct gap of only 0.42 eV, so the permittivity is a rough one, from a coarse k-mesh that avoids the points of high symmetry. Of two sites it is on the one that is lowest at a charge of +1, by 0.56 eV in PBEsol. Its other charges were started only there, and on another site its levels may differ.", "VASP then ran HSE06 on two of the defect's structures and on the perfect cell, with the atoms held. Those are the states that were stable in r²SCAN or might become so, and the hybrid hasn't tested any other charge. The valence-band top is the perfect cell's highest level, moved by r²SCAN's step from its k-point to the true top, and the gap of 1.5 eV is HSE06's by our DFT code.", "As the Fermi level rises through the gap, the defect's charge goes from +1 to 0. (+1/0) lies 0.88 eV above the valence-band top and 0.67 eV below the conduction-band bottom. No negative state was found to be stable in the gap.", "Counting from the valence-band top, the study from r²SCAN's energies, in the same gap, has (+1/0) not settled.", "At a charge of +1, it has 2 Cu at 2.13 Å, where O had 2 Cu at 1.79 Å, and lies 0.3 Å off the site. At a charge of 0, with one unpaired electron and 46% of the atoms' spin on one Cu, it has 2 Cu at 2.12 Å, where O had 2 Cu at 1.79 Å, and lies 0.3 Å off the site.", "At a charge of 0, HSE06 leaves a force of 1.2 eV/Å, net of any in the perfect cell, on an atom, so that state might gain up to some tenths of an eV by relaxing.", "Not every starting structure settled in the search for a distortion that traps an electron at a charge of +1, so a lower state at a charge of 0 may have been missed. At a charge of −1 the extra electrons spread widely from each of the search's usual starting structures that settled in PBEsol, whose conduction band lies too low. So three distorted starting structures were relaxed again at a k-point where that band lies 0.25 eV higher. None gave a settled structure with those electrons localised in the gap. A DX centre isn't ruled out.", "The remaining notes are on the crystal's structure and ground state.", "In r²SCAN, a gap as narrow as this crystal's is often half the real one, or less."], "on_the_method": {"known_error": "Twenty donors' levels were 0.13 eV from measured ones on average, but the eight deeper than 0.1 eV were 0.3 off and the worst 1.2."}}, "run_times": {"this_property": ["Our DFT code, r²SCAN single point (10 atoms, 160 k-points): 12 s on 4 vCPUs (Intel Xeon).", "Our DFT code, HSE06 single point with band energies (10 atoms, 192 k-points, bands at 3 k-points): 3.2 min on 16 vCPUs (Intel Xeon).", "Our DFT code, r²SCAN single point with band energies (10 atoms, 192 k-points, bands at 4 k-points): 13 s on 4 vCPUs (Intel Xeon).", "Our DFT code, r²SCAN DFPT permittivity and Born charges with their ground state (10 atoms, 81 k-points): 12 min on 4 vCPUs (Intel Xeon).", "Our DFT code, r²SCAN DFPT Γ-point phonons with their ground state (10 atoms, 81 k-points): 15 min on 16 vCPUs (AMD EPYC).", "pydefect, finite-size charge corrections, 10 runs: 2 to 3 s each on 4 vCPUs, summing to 21 s.", "Its runs, timed or not, include those on the perfect crystal, and the semilocal search for the defect's structures."]}}